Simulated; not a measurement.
{"formula": "LaAl3O6", "space_group": "C2/c", "property": "orbital make-up of the electronic states", "method": {"name": "r²SCAN, with Löwdin's projections of the states", "program": "our DFT code", "known_error": "In our tests on 61 crystals, our DFT code and VASP agreed within 0.05 eV on a centre and 1 point on a share nine times in ten, but another choice of orbitals often changes a share by 10 to 60% of itself, and typically moves a centre by 0.1 eV, or by 0.3 for an early metal's d and 0.7 for a metal's p."}, "notes": ["Our DFT code projects the states on free atoms' orbitals, made orthogonal by Löwdin's method, and our own script averages over energy, so counts and shares are approximate.", "A shell's centre is the mean energy of the middle 80% of its filled states, over all its element's atoms, and its marks are the means around their 10% and 90% points. Its count includes its share of the bonds, so a formally empty shell has one too.", "What a shell has below the lowest energy that is counted, as in the 2s bands of N, O and F, is left out, so its count can be short.", "Energies are from the valence-band top, and states are counted down to −12 eV. A shell may have gaps between its marks, so its centre is a mean and needn't be a level. Weight in a distant band can pull a mark far out, and the centre too.", "The shares of the highest filled and the lowest empty state are means over any states that are degenerate with them. Those within 0.3 eV can differ, since a flatter band nearby can outweigh that state.", "The d shell of La is wide enough to take in part of the neighbours' states, so its weight in the filled states can be too high.", "The f shell of La is empty in the free atom, so its count is mixed in from other states, and its weight in the filled states depends much on the projection.", "r²SCAN puts the empty f levels of La too low, so their share of the lowest empty states can be too high.", "The remaining notes are on the crystal's structure and ground state.", "The gap in r²SCAN is typically 20 to 30% too narrow, by our tests."], "caution": "Some of these results are doubtful; see the notes after them.", "structure": {"cell": {"a": 10.785, "b": 8.888, "c": 6.23, "beta": 119.04}, "sites": [["La", "4e", 0, 0.1851, 0.25], ["Al", "4e", 0, 0.8084, 0.25], ["Al", "8f", 0.2042, 0.4411, 0.1754], ["O", "8f", 0.103, 0.2841, 0.0214], ["O", "8f", 0.1097, 0.0804, 0.6807], ["O", "8f", 0.1725, 0.4291, 0.4356]], "relaxed_in": "r²SCAN", "starting_structure": "a calculated one from the Alexandria database"}, "values": {"filled_shells": {"La 5d": {"electrons_per_atom": 1.1, "centre_eV": -2.34, "lower_mark_eV": -4.6, "upper_mark_eV": -0.8}, "La 4f": {"electrons_per_atom": 0.2, "centre_eV": -1.61, "lower_mark_eV": -3.9, "upper_mark_eV": -0.4}, "Al 3p": {"electrons_per_atom": 0.7, "centre_eV": -3.03, "lower_mark_eV": -4.5, "upper_mark_eV": -1.5}, "O 2p": {"electrons_per_atom": 5.1, "centre_eV": -2.06, "lower_mark_eV": -4.5, "upper_mark_eV": -0.5}}, "shares_within_0.3_eV_of_the_valence_band_top_percent": {"O 2p": 95, "La 5d": 1, "Al 3p": 1, "La 4f": 1, "the rest": 2}, "shares_within_0.3_eV_of_the_conduction_band_bottom_percent": {"Al 3p": 10, "La 4f": 7, "O 2p": 4, "La 5d": 4, "the rest": 76}, "shares_of_the_highest_filled_state_percent": {"O 2p": 97, "La 4f": 1, "the rest": 1}, "shares_of_the_lowest_empty_state_percent": {"Al 3p": 7, "La 4f": 4, "La 5d": 3, "O 2p": 2, "the rest": 84}}, "ground_state": {"method": "r²SCAN", "program": "our DFT code", "energy_above_hull_meV_per_atom": 103, "magnetic_order": "none"}, "notes_on_the_results": {"notes": ["The rest of the states lies in shells that aren't named, such as most elements' outer s, or in no orbital, as between the atoms. At the conduction-band bottom it is so large that the named shells are a poor description. Most metals' empty p shells aren't projected on, so their neighbours' counts and shares take in part of that weight."]}, "run_times": {"this_property": ["Our DFT code, r²SCAN single point with density of states (20 atoms, 80 k-points, 810-point k-mesh for the density of states): 31 s on 16 vCPUs (AMD EPYC)."]}}